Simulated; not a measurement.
{"formula": "Cs2PdH6", "space_group": "Fm-3m", "property": "Bader charges", "method": {"name": "r²SCAN, with Bader's analysis of the density", "program": "our DFT code", "known_error": "In our tests on over 100 crystals, our DFT code's and VASP's mean charges of an element differed by 0.01 e in the median, and by about 0.3 e at most, in perchlorates, where our DFT code's match a calculation with all the electrons."}, "notes": ["A Bader charge is not an oxidation state: in a salt it's usually smaller, and in an alloy it also counts how the atoms share the space.", "Our own script averages the atoms' charges, and gives any maximum of the density on a bond between two like atoms of a non-metal or metalloid to those atoms.", "The remaining notes are on the crystal's structure and ground state.", "The gap in r²SCAN is typically 20 to 30% too narrow, by our tests."], "values": {"mean_charges_e": {"Cs": 0.83, "Pd": 0.19, "H": -0.31}, "mean_basin_volumes_Å3": {"Cs": 40.4, "Pd": 18.2, "H": 11.3}}, "structure": {"cell": {"a": 8.999}, "sites": [["Cs", "8c", 0.25, 0.25, 0.25], ["Pd", "4a", 0, 0, 0], ["H", "24e", 0.1811, 0, 0]], "relaxed_in": "r²SCAN", "starting_structure": "a calculated one, made by putting other elements into a structure from the Materials Project or the Crystallography Open Database and relaxing it with the learned potential PET-OMat"}, "ground_state": {"method": "r²SCAN", "program": "our DFT code", "energy_above_hull_meV_per_atom": 0, "magnetic_order": "none"}, "notes_on_the_results": {"notes": ["The basins leave out 8% of the cell, where the density is under 0.001 electrons per bohr³."]}, "run_times": {"this_property": ["Our DFT code, r²SCAN single point with Bader charges (9 atoms, 6×6×6 k-mesh): 7 s on 4 vCPUs (Intel Xeon)."]}}